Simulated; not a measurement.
{"formula": "AgScSe2", "space_group": "P-42_1m", "property": "refractive index and optical absorption", "method": {"name": "r²SCAN by independent particles, moved to HSE06's gap, without excitons, local fields, phonons or spin–orbit coupling", "program": "dft", "known_error": "In our tests on 54 crystals with direct gaps over 1.2 eV, it missed the refractive index measured below the gap by 3% on average, while Abbe numbers were about a quarter too high, and absorption near the edge was often only half the measured."}, "notes": ["The onsets share the error of HSE06's gap. In our tests on 80 compounds of Cu or Ag, HSE06 missed the measured gap by 0.35 eV on average, and was usually too narrow.", "The remaining notes are on the crystal's structure and ground state.", "r²SCAN puts Cu's and Ag's filled d levels too high, so such a compound's gap is typically 0.6 to 1.1 eV too narrow, and can close."], "caution": "Some of these results are doubtful; see the notes after them.", "values": {"refractive_index_at_long_wavelengths": 3.05, "electronic_permittivity": 9.3, "refractive_index_at_589_nm": 3.83, "refractive_index_at_589_nm_by_polarisation": {"across c": 3.82, "along c": 3.86}, "birefringence_at_long_wavelengths": 0.06, "birefringence_at_589_nm": 0.034, "abbe_number": null, "onset_of_direct_absorption_at_1_per_μm_eV": 2.04, "onset_above_band_gap_eV": 0.68, "onset_of_direct_absorption_at_10_per_μm_eV": 2.45, "direct_absorption_at_589_nm_per_μm": 1.7, "efficiency_of_an_ideal_solar_cell_0.5_μm_thick_by_direct_absorption_percent": 14.6}, "structure": {"cell": {"a": 6.585, "c": 4.045}, "sites": [["Ag", "2a", 0, 0, 0], ["Sc", "2c", 0, 0.5, 0.2048], ["Se", "4e", 0.1983, 0.6983, 0.713]], "relaxed_in": "r²SCAN", "starting_structure": "a calculated one from the Alexandria database"}, "ground_state": {"method": "r²SCAN", "program": "dft", "energy_above_hull_meV_per_atom": 35, "magnetic_order": "none"}, "notes_on_the_results": {"notes": ["Every transition is moved up by 0.59 eV, which makes the least direct gap 1.39 eV, as in HSE06. The band gap in HSE06 is 1.37 eV, and without phonons nothing is absorbed between the two.", "The transition across r²SCAN's least direct gap, at Γ, is forbidden or nearly so: its Kane energy 2|p|²/m is under 0.01 eV. The first transition at that point whose mean Kane energy is 1 eV or more lies 0.80 eV higher.", "Direct absorption that is under 1 per μm, but can still matter in a thick piece, begins at the least direct gap of 1.39 eV.", "The polarisations' onsets lie close together: their spread, from where one reaches 1 per μm to where all do, is 0.07 eV.", "Up to 8 eV, the mean ε₂, smoothed by 0.1 eV, has peaks of 14 at 2.6 eV and 12 at 3.3 eV.", "Light of 589 nm lies above the direct gap, so the index there is the real part of a complex one, which we haven't tested and which can change fast with the wavelength. The mean index rises by 1.1471 from 656 to 486 nm, for an Abbe number of 2.5, which doesn't count, since the crystal absorbs at or near those wavelengths.", "Sunlight (AM1.5G) offers 34.1 mA/cm² above the band gap of 1.37 eV, of which a film 500 nm thick on a mirror, with no reflection at its front, absorbs 15.1. With only the radiative loss of a perfect absorber with that gap, a film's efficiency would be 14.6%.", "The remaining notes are on the crystal's structure and ground state.", "Another structure of this formula, one from the Materials Project in space group P-3m1, lies 35 meV per atom below the crystal."]}, "run_times": {"this_property": ["HSE06 single point with band energies (8 atoms, 108 k-points, bands at 6 k-points): 20 s on 16 vCPUs (AMD EPYC).", "r²SCAN single point with independent-particle optics (8 atoms, 180 k-points, 45-point k-mesh for the optics, 106 bands, k·p interpolation between the k-points): 57 s on 4 vCPUs (Intel Xeon).", "r²SCAN single point with independent-particle optics (8 atoms, 180 k-points, 1 k-point for the optics, 23 empty bands): 30 s on 4 vCPUs (Intel Xeon).", "Together these used 11 vCPU-minutes."]}}